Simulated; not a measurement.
{"formula": "Zr2AlN", "space_group": "R-3m", "property": "electric field gradients and quadrupole couplings", "method": {"name": "r²SCAN", "program": "dft", "known_error": "In our tests on 74 crystals, 83 quadrupole couplings of various elements lay typically 10% from the measured ones, and within 25% four times in five, though small ones can be far off."}, "notes": ["The gradients are for atoms at rest. Vzz is the tensor's principal value of largest size. A coupling is the size of eQVzz/h, for the isotope's tabulated quadrupole moment Q (Stone, IAEA, INDC(NDS)-0833, 2021)."], "caution": "Some of these results are doubtful; see the notes after them.", "structure": {"cell": {"a": 3.236, "c": 21.738}, "sites": [["Zr", "6c", 0, 0, 0.2257], ["Al", "3a", 0, 0, 0], ["N", "3b", 0, 0, 0.5]], "relaxed_in": "r²SCAN", "starting_structure": "a calculated one from the Alexandria database"}, "values": {"sites": {"Zr": {"Vzz_1e21_V_per_m2": 2.83, "asymmetry": 0.0, "isotope": "91Zr", "quadrupole_coupling_size_MHz": 12.0, "highest_NQR_line_MHz": 3.61}, "Al": {"Vzz_1e21_V_per_m2": -5.48, "asymmetry": 0.0, "Vzz_axis": "along c", "isotope": "27Al", "quadrupole_coupling_size_MHz": 19.4, "highest_NQR_line_MHz": 5.83}, "N": {"Vzz_1e21_V_per_m2": -0.13, "asymmetry": 0.0, "isotope": "14N", "quadrupole_coupling_size_MHz": 0.064, "highest_NQR_line_MHz": 0.048}}}, "ground_state": {"method": "r²SCAN", "program": "dft", "energy_above_hull_meV_per_atom": 112, "magnetic_order": "none"}, "notes_on_the_results": {"notes": ["By Löwdin's projections, Al's p orbital along the axis of Vzz holds 1.05 electrons, and the two across it 0.66 each on average. These counts move charge from anions to cations, so they compare only between sites with like neighbours, and to about 0.03 electron. In our tests such counts followed large changes of a gradient, but not always those of about 10%.", "At Zr and N, a coarser mesh of k-points may change the gradient by up to a quarter, or by 0.04 × 10²¹ V/m² where it is small.", "The remaining notes are on the crystal's structure and ground state.", "Another structure of this formula, one from the Materials Project in space group P6_3/mmc, lies 55 meV per atom below the crystal."]}, "run_times": {"this_property": ["r²SCAN single point with electric field gradients (4 atoms, 17,150 k-points): 16 s on 16 vCPUs (AMD EPYC).", "r²SCAN single point with electric field gradients (4 atoms, 6,250 k-points): 17 s on 4 vCPUs (AMD EPYC).", "r²SCAN single point (4 atoms, 3,267 k-points): 16 s on 4 vCPUs (AMD EPYC).", "Together these used 6.5 vCPU-minutes."]}}